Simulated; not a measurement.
{"subject": "Segregation of Al in place of Sc to the coincidence interface of Al3Sc(111) with Ru(0001)", "series": ["Guests in place of Sc at the coincidence interface of Al3Sc(111) with Ru(0001), in which the guest changes", "Al in place of Sc at the interfaces of Al3Sc (L12), in which the other material or the faces that meet changes"], "method": "Plane-wave PAW r²SCAN, at a cutoff of 450 eV, with no spin–orbit coupling, zero-point energy or entropy. The periodic cell has 124 sites and one guest for every 0.87 nm² of the interface, 10.0 Å from its images. Its size is fixed, and its second interface, whose atoms are held, is 14.1 Å away across the Al3Sc. The learned potential PET-MAD proposed forms at the interface from 36 starts. r²SCAN relaxed 5 of those forms, mostly the likeliest to be lowest. The perfect crystal, in a cell of 108 sites, was searched likewise. A guest beside a vacancy wasn't tried, and a large one may lie lower there. Nor was it tried on the sites of the Ru or inside that, where it may lie lower. Relaxations ran to 0.015 eV/Å, looser than the program's default, on 4 k-points with a Gaussian smearing of 0.25 eV. Each energy is a single point on 27 k-points, at a smearing of 0.15 eV, with a search for lower electronic states, extrapolated to no smearing. In those the program solves a few k-points and interpolates to the rest, which isn't its default, and the search's trials take a coarser mesh. The other cells' meshes are about as dense. The other methods are such single points on r²SCAN's lowest structures, scaled to their own volume of Al3Sc: PBEsol (360 eV, lengths × 0.9961) and RPBE (360 eV, lengths × 1.0128). Neighbours are an element's atoms up to 1.25 times as far as its nearest. A segregation energy is a form's energy less that of the guest's lowest form in the perfect crystal, so a negative one means that the interface binds it. Whether the guest would dissolve or precipitate isn't tested.", "known_errors": "In our tests on 6 cases at interfaces, twice the area moved the lowest segregation energy by 0.04 eV on average (8% of the mean size, and at most 0.11 eV), and the change in the work of separation by 0.07 eV on average (8% of the mean size, and at most 0.18 eV). Harder searches on other potentials found a form over 0.05 eV lower, in the bulk or at the interface, in none of 20 random cases, and on the faces in 4 of 20. None of those tests had a compound wire or SiO2. ", "lab_check": "Too few measurements could be compared to pass or fail our segregation energies at interfaces. Against the only one, a loosely measured enthalpy at Al's interface with Al₂O₃, r²SCAN bound the guest too weakly, by 57% of the measured size.", "clean_interface": {"method": "r²SCAN", "surface_cells_of_wire_and_partner": [3, 13], "angle_between_their_shortest_lattice_vectors_deg": 16.1, "wire_strain_percent": 0, "partner_principal_strains_percent": [2.7, 2.7], "wire_thickness_A": 14.1, "partner_thickness_A": 8.5, "wire_atoms_in_a_full_layer": 12, "wire_atoms_added_at_the_interface": 0, "wires_outer_layers": [{"atoms": 12, "spacing_from_the_partners_first_layer_A": 2.17}], "pairs_across_the_interface": {"Al-Ru": {"shortest_A": 2.42, "within_3.2_A": {"pairs_per_nm2": 31.1, "mean_A": 2.71}}, "Sc-Ru": {"shortest_A": 2.45, "within_3.79_A": {"pairs_per_nm2": 15.0, "mean_A": 3.11}}}, "work_of_separation_J_m2": 3.97, "work_of_parting_one_layer_within_the_wire_J_m2": 2.54, "found_by": "learned potentials' searches over translations and the number of the wire's formula units, with the lowest forms relaxed in r²SCAN. The orientation and termination were chosen, and the interface was kept sharp."}, "in_the_perfect_crystal": [{"form": "in place of Sc", "r²SCAN": {"site_without_the_guest": {"neighbours": "12 Al at a mean 2.89 Å", "Voronoi_volume_A3": 17.1}, "guest_to_neighbours_A": {"Al": [2.84, 2.84, 2.84, 2.84, 2.84, 2.84, 2.84, 2.84, 2.84, 2.84, 2.84, 2.85]}, "guest_Voronoi_volume_A3": 16.2, "largest_move_of_the_host_A": 0.05, "guest_Bader_charge_e": 0.2}}], "at_the_interface": [{"form": "in place of Sc, 1.2 Å from the plane", "such_places_per_nm2": 1.15, "r²SCAN": {"site_without_the_guest": {"neighbours": "3 Ru at a mean 2.78 Å and 9 Al at a mean 2.88 Å", "Voronoi_volume_A3": 16.6}, "guest_to_neighbours_A": {"Ru": [2.58, 2.58, 2.58], "Al": [2.83, 2.84, 2.85, 2.88, 2.88, 2.88, 2.91, 2.91, 2.91]}, "guest_Voronoi_volume_A3": 15.6, "largest_move_of_the_host_A": 0.12, "guest_Bader_charge_e": 1.29, "segregation_energy_eV": -1.48}}, {"form": "in place of Sc, 1.2 Å from the plane (the tightest site)", "such_places_per_nm2": 1.15, "r²SCAN": {"site_without_the_guest": {"neighbours": "3 Ru at a mean 2.77 Å and 9 Al at a mean 2.87 Å", "Voronoi_volume_A3": 16.4}, "guest_to_neighbours_A": {"Ru": [2.57, 2.58, 2.58], "Al": [2.82, 2.83, 2.83, 2.84, 2.84, 2.84, 2.91, 2.92, 2.92]}, "guest_Voronoi_volume_A3": 15.3, "largest_move_of_the_host_A": 0.13, "guest_Bader_charge_e": 1.27, "segregation_energy_eV": -1.47}}, {"form": "in place of Sc, 1.2 Å from the plane", "such_places_per_nm2": 1.15, "r²SCAN": {"site_without_the_guest": {"neighbours": "1 Ru at a mean 2.45 Å and 9 Al at a mean 2.91 Å", "Voronoi_volume_A3": 17.4}, "guest_to_neighbours_A": {"Ru": [2.46], "Al": [2.69, 2.7, 2.7, 2.84, 2.84, 2.85, 2.87, 2.88, 2.88]}, "guest_Voronoi_volume_A3": 15.9, "largest_move_of_the_host_A": 0.21, "guest_Bader_charge_e": 0.42, "segregation_energy_eV": -1.28}}, {"form": "in place of Sc, 3.5 Å from the plane (the roomiest site)", "such_places_per_nm2": 3.46, "r²SCAN": {"site_without_the_guest": {"neighbours": "12 Al at a mean 2.91 Å", "Voronoi_volume_A3": 17.5}, "guest_to_neighbours_A": {"Al": [2.74, 2.8, 2.8, 2.85, 2.88, 2.88, 2.89, 2.9, 2.91, 2.93, 2.93, 3.02]}, "guest_Voronoi_volume_A3": 16.8, "largest_move_of_the_host_A": 0.08, "guest_Bader_charge_e": 0.11, "segregation_energy_eV": -0.23}}], "lowest_form": {"segregation_energy_eV": {"r²SCAN": -1.48, "PBEsol": -1.34, "RPBE": -1.22}, "agreement": "The methods agree on the sign. In r²SCAN, PBEsol and RPBE the interface binds the guest. They span 0.26 eV, or 18% of the largest."}, "cohesion": {"method": "The cell is parted between its two materials by 13 Å of vacuum, with a dipole correction, and relaxed. The change in the work of separation is the guest's energy on the faces less that in its lowest form at the interface (Rice and Wang's measure), so a positive one strengthens it and a negative one embrittles it. This is ideal brittle parting, with no plasticity, and it matters only as far as the guest gathers there. r²SCAN relaxed 4 of the potential's forms on the faces. The two materials stay joined at the cell's second interface.", "lab_check": "This sort missed its lab check, of the sign of a guest's effect on adhesion. With the guest in the lowest form that counted on either face, r²SCAN (in some cases r²SCAN+rVV10) had the right sign in 12 of 13 cases where it lowers a measured adhesion, and in 6 of 11 where it raises one (3 of 11 before we found values on oxides' faces unsound, and stopped counting them). With the guest kept on the wire's face those were 9 of 13 and 9 of 11. Most of the measurements are loose, and a bare face can be far more reactive than a real one.", "doubts": ["Some of these results are doubtful; see the notes after them."], "with_the_guest_on_the_face_of_the_wire": {"form": "in place of Sc, in the outermost plane of the face of Al3Sc", "r²SCAN": {"site_without_the_guest": {"neighbours": "9 Al at a mean 2.88 Å"}, "guest_to_neighbours_A": {"Al": [2.86, 2.86, 2.86, 2.86, 2.87, 2.87, 2.96, 2.96, 2.96]}, "largest_move_of_the_host_A": 0.09, "guest_Bader_charge_e": 0.13, "change_in_work_function_eV": -0.06, "segregation_energy_eV": -0.89}, "change_in_work_of_separation_eV_per_guest": {"r²SCAN": 0.59, "PBEsol": 0.5, "RPBE": 0.57}, "at_this_coverage": {"r²SCAN": {"J_m2": 0.11, "percent_of_the_clean_work": 2.7}}, "agreement": "The methods agree on the sign. In r²SCAN, PBEsol and RPBE it raises the work of separation of the interface. They span 0.09 eV, or 15% of the largest."}, "with_the_guest_on_the_face_of_the_other_material": {"form": "1.8 Å beyond the outermost plane of the face of Ru, with one Sc site left empty on the other face", "r²SCAN": {"site_without_the_guest": {"neighbours": "9 Al at a mean 2.88 Å"}, "guest_to_neighbours_A": {"Ru": [2.46, 2.46, 2.46]}, "largest_move_of_the_host_A": 0.15, "guest_Bader_charge_e": 1.14, "change_in_work_function_eV": -0.24, "segregation_energy_eV": -0.86}, "change_in_work_of_separation_eV_per_guest": {"r²SCAN": 0.62, "PBEsol": 0.58, "RPBE": 0.7}, "at_this_coverage": {"r²SCAN": {"J_m2": 0.11, "percent_of_the_clean_work": 2.9}}, "agreement": "The methods agree on the sign. In r²SCAN, PBEsol and RPBE it raises the work of this parting, which isn't the easiest. They span 0.12 eV, or 17% of the largest."}, "notes_on_the_results": {"doubts": ["The clean Al3Sc parts more easily within itself, so this isn't where the joint would break, and its own atoms may also gain by staying on the other face."]}}, "structure": {"about": "The lowest form at the interface, relaxed in r²SCAN, in Å, from the guest outwards. The interface is normal to z.", "cell": [[8.669, 5.005, 0.0], [-8.669, 5.005, 0.0], [0.0, 0.0, 22.54]], "atoms": "Al 0.00 0.00 0.00; Ru 0.39 1.52 2.04; Ru 1.13 -1.11 2.04; Ru -1.52 -0.43 2.04; Al 2.82 -0.24 -0.04; Al -1.63 -2.32 -0.04; Al -1.21 2.58 -0.04; Al -2.88 0.03 -0.01; Al 1.42 -2.50 -0.01; Al 1.45 2.49 -0.01; Al 1.42 -0.84 -2.40; Al -1.44 -0.81 -2.40; Al 0.01 1.66 -2.40; Ru -2.30 2.34 2.12; Ru -0.88 -3.18 2.13; Ru 3.20 0.82 2.13; Sc -0.03 -3.33 -2.49; Sc 2.90 1.65 -2.49; Sc -2.87 1.69 -2.49; Ru -1.12 1.15 4.16; Ru 1.57 0.39 4.16; Ru -0.43 -1.56 4.16; Ru -0.27 4.13 2.09; Ru -3.44 -2.32 2.09; Ru 3.72 -1.83 2.09; Al 0.02 -4.73 -0.02; Al 4.08 2.39 -0.01; Al -4.11 2.35 -0.02; Ru -4.24 0.44 2.08; Ru 2.51 3.45 2.08; Ru 1.74 -3.90 2.08; Al 2.90 -3.31 -2.46; Al 1.42 4.17 -2.46; Al -4.32 -0.85 -2.46; Al 4.34 -0.86 -2.46; Al -0.01 -1.66 -4.83; Al -1.44 0.84 -4.83; Al 1.44 0.83 -4.83; Ru 0.93 3.05 4.17; Ru -3.11 -0.73 4.17; Ru 2.19 -2.34 4.17; Sc 5.77 0.01 -0.12; Sc -5.78 0.01 -0.16; Sc 2.89 -1.67 -4.82; Sc -2.89 -1.66 -4.83; Sc 0.00 3.34 -4.82; Ru -1.76 3.81 4.25; Ru -2.42 -3.44 4.25; Ru 4.19 -0.39 4.25; Ru -3.83 1.94 4.20; Ru 3.60 2.35 4.20; Ru 0.24 -4.30 4.20; Ru 5.78 -0.01 2.32; Ru -1.56 -0.36 6.22; Ru 0.47 1.53 6.22; Ru 1.09 -1.17 6.22; Al 5.75 1.68 -2.46; Al -1.45 -4.16 -4.84; Al 1.44 -4.16 -4.85; Al 4.33 0.83 -4.84; Al 2.88 3.33 -4.84; Al -4.33 0.84 -4.84; Ru -2.24 2.30 6.27; Ru -0.87 -3.09 6.27; Ru 3.12 0.79 6.27; Ru -5.78 0.00 4.20; Sc 0.00 0.00 -7.19; Ru -0.17 4.19 6.27; Ru -3.54 -2.25 6.28; Ru 3.72 -1.95 6.28; Ru -4.24 0.40 6.27; Ru 2.47 3.47 6.27; Ru 1.77 -3.88 6.27; Al 7.24 -0.81 -2.46; Al 5.78 -1.66 -4.84; Al -1.44 -2.51 -7.20; Al 2.89 0.01 -7.20; Al -1.45 2.50 -7.20; Al -2.89 0.00 -7.21; Al 1.45 -2.50 -7.21; Al 1.44 2.51 -7.21; Ru -1.05 1.25 8.29; Ru -0.55 -1.54 8.29; Ru 1.61 0.29 8.29; Ru 5.78 0.00 6.27; Al 0.00 -5.00 -7.21; Al -4.33 2.50 -7.21; Al 4.33 2.50 -7.21; Ru -3.06 -0.61 8.38; Ru 1.01 2.96 8.38; Ru 2.06 -2.35 8.38; Sc 5.78 0.00 -7.21; Sc -5.78 0.00 -7.22; Ru -1.76 3.88 8.35; Ru -2.47 -3.46 8.35; Ru 4.24 -0.42 8.35; Ru -3.79 1.99 8.34; Ru 3.63 2.29 8.34; Ru 0.17 -4.28 8.34; Al -0.02 1.66 -9.56; Al -1.42 -0.84 -9.56; Al 1.45 -0.81 -9.56; Sc 0.01 -3.35 -9.59; Sc -2.91 1.67 -9.59; Sc 2.90 1.69 -9.59; Ru -5.78 0.00 8.42; Al 4.35 -0.82 -9.57; Al -4.34 -0.84 -9.60; Al -1.52 0.69 10.59; Al 1.36 0.97 10.59; Al 0.17 -1.67 10.59; Sc -0.12 3.34 10.65; Sc -2.83 -1.78 10.65; Sc 2.96 -1.56 10.65; Al 5.79 1.65 -9.57; Al -5.77 1.66 -9.60; Al -4.31 0.73 10.46; Al 2.79 3.37 10.46; Al 1.53 -4.10 10.46; Al -2.95 3.28 10.45; Al -1.36 -4.20 10.45; Al 4.32 0.92 10.45; Al 7.21 -0.83 -9.57; Al -7.22 -0.83 -9.60"}, "run_times": ["relaxations with the learned potential PET-MAD, which propose the guest's sites, 3 runs (108 to 124 atoms): 39 to 113 s each on 16 vCPUs (AMD EPYC, Intel Xeon).", "r²SCAN relaxation, 15 runs (108 to 124 atoms): 72 to 506 s each on 8 vCPUs (AMD EPYC, Intel Xeon).", "r²SCAN single point, with a search for lower electronic states, in the DFT code, 2 runs (108 atoms): 221 to 490 s each on 8 vCPUs (AMD EPYC, Intel Xeon).", "PBEsol stresses of the perfect crystal, for its lattice, in the DFT code (4 atoms): 5 s on 16 vCPUs (AMD EPYC).", "PBEsol single point, with a search for lower electronic states, in the DFT code, 2 runs (108 atoms): 75 to 133 s each on 8 vCPUs (AMD EPYC, Intel Xeon).", "RPBE stresses of the perfect crystal, for its lattice, in the DFT code (4 atoms): 5 s on 16 vCPUs (AMD EPYC).", "RPBE single point, with a search for lower electronic states, in the DFT code, 2 runs (108 atoms): 100 to 133 s each on 8 vCPUs (AMD EPYC, Intel Xeon).", "r²SCAN single point, with a search for lower electronic states, in the DFT code, 6 runs (124 atoms): 350 to 835 s each on 16 vCPUs (AMD EPYC, Intel Xeon).", "PBEsol single point, with a search for lower electronic states, in the DFT code, 2 runs (124 atoms): 132 to 143 s each on 16 vCPUs (AMD EPYC).", "RPBE single point, with a search for lower electronic states, in the DFT code, 2 runs (124 atoms): 165 to 222 s each on 16 vCPUs (AMD EPYC).", "r²SCAN single point, with a search for lower electronic states, in the DFT code, 2 runs (124 atoms): 43 to 45 s each on one H200.", "PBEsol single point, with a search for lower electronic states, in the DFT code, 2 runs (124 atoms): 20 to 22 s each on one H200.", "RPBE single point, with a search for lower electronic states, in the DFT code, 2 runs (124 atoms): 21 s each on one H200.", "PBEsol single point, with a search for lower electronic states, in the DFT code (124 atoms): 20 s on one H100.", "RPBE single point, with a search for lower electronic states, in the DFT code (124 atoms): 21 s on one H100."]}